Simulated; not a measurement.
{"formula": "As2Se2S", "space_group": "C2/m", "property": "band gap", "method": {"name": "HSE06, without phonons or spin–orbit coupling, but for the values that name the coupling", "program": "dft", "known_error": "In our tests on 150 semiconductors to which it gave 1 to 4 eV, HSE06 missed the measured gap by 0.3 eV on average, and was up to about 1 eV too narrow in ionic ones."}, "caution": "The crystal's structure or ground state is in some doubt; see the notes after the results.", "values": {"band_gap_eV": 1.2, "gap_type": "direct", "valence_top_at": "Γ", "conduction_bottom_at": "Γ", "least_direct_gap_eV": 1.2, "band_gap_with_spin_orbit_eV": 1.17}, "measured": ["Measured on As40S20Se40 (amorphous): optical gap 1.94 eV.", "Measured on As2SSe2 (amorphous): optical gap 1.62 eV (298 K, glass; edge at 15% transmission, 0.178 cm thick (absorption about 8 cm-1), optical transmission)."], "structure": {"cell": {"a": 20.328, "b": 3.684, "c": 6.697, "beta": 108.7}, "sites": [["As", "4i", 0.1452, 0, 0.3189], ["As", "4i", 0.3272, 0, 0.1258], ["Se", "4i", 0.0879, 0, 0.9375], ["Se", "4i", 0.4243, 0, 0.597], ["S", "4i", 0.2545, 0, 0.7811]], "relaxed_in": "r²SCAN+rVV10", "starting_structure": "a calculated one from the Alexandria database"}, "ground_state": {"method": "r²SCAN+rVV10", "program": "dft", "energy_above_hull_meV_per_atom": 39, "band_gap_eV": 0.85, "magnetic_order": "none"}, "notes_on_the_results": {"notes": ["The gap with spin–orbit coupling is HSE06's, less the 0.03 eV that the coupling takes from the gap in r²SCAN on this structure.", "The remaining notes are on the crystal's structure and ground state.", "The crystal's relaxation moved far from the starting structure.", "Another structure of this formula, one from our own calculations in space group P1, whose strongest bonds, judged by their lengths, form layers, lies 38 meV per atom below the crystal."]}, "run_times": {"this_property": ["HSE06 single point with band energies (10 atoms, 80 k-points, bands at 8 k-points): 41 s on 16 vCPUs (AMD EPYC).", "r²SCAN single point, 2 runs (10 atoms): 7 s (36 k-points) and 19 s (160 k-points) on 4 vCPUs (AMD EPYC).", "r²SCAN single point with band energies (10 atoms, 135 k-points, bands at 138 k-points): 9 s on 16 vCPUs (AMD EPYC).", "r²SCAN single point with band energies, 2 runs (10 atoms, 135 k-points): 11 s (bands at 16 k-points) and 13 s (bands at 15 k-points) on 4 vCPUs (AMD EPYC).", "r²SCAN+SOC single point with band energies (10 atoms, 60 k-points, with a search for the band edges over many further k-points): 13 s on 16 vCPUs (AMD EPYC).", "Together these used 20 vCPU-minutes.", "Of these, the runs added for a study of the band edges with spin–orbit coupling (methods run: r²SCAN, r²SCAN+SOC) used 9.2 vCPU-minutes.", "A calculation may also rest on runs that weren't added for it."]}}